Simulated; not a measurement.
{"material": "amorphous Y₃₇Hf₃₃Zr₃₀ oxide", "nominal_atomic_percent": {"Hf": 11.72, "O": 64.48, "Y": 13.14, "Zr": 10.66}, "how_its_cells_were_made": "The learned potential PET-MAD-S 1.6 cooled 6 melts of about 101 atoms (starting temperature 4300 to 4500 K) at 95 to 290 K/ps, with its pressure corrected to DFT's, to 45% of their starting temperature, and then to 300 K in a few ps. VASP, in r²SCAN+rVV10 without spin, then relaxed each glass's atoms and volume at 0 K. Springs kept the hot anions from pairing. So fast a quench leaves more disorder than a real glass has, and the composition may really crystallise or unmix.", "cell": "Number 5 of 6. One cell's values scatter about the glass's.", "atoms_in_the_cell": {"Hf": 11, "O": 62, "Y": 12, "Zr": 11}, "structure": {"method": "A learned potential's quench, last relaxed in r²SCAN+rVV10 by our DFT code.", "cubic_cell_side_angstrom": 10.819, "positions_angstrom": {"Hf": [[4.93, 1.68, 7.44], [7.68, 1.0, 10.75], [1.82, 6.85, 4.86], [10.28, 0.91, 5.09], [9.65, 6.5, 2.11], [10.05, 4.86, 10.0], [6.92, 5.31, 5.9], [5.67, 10.31, 4.5], [4.64, 4.53, 8.21], [0.47, 9.31, 3.11], [1.92, 6.26, 7.78]], "O": [[5.72, 7.67, 10.53], [2.83, 7.85, 0.31], [6.08, 4.65, 4.12], [8.97, 0.74, 1.45], [6.13, 5.91, 7.63], [4.21, 6.85, 2.43], [2.53, 4.38, 7.58], [0.77, 2.52, 2.68], [4.57, 9.65, 6.04], [3.76, 6.4, 8.69], [0.8, 6.2, 9.4], [9.55, 6.94, 10.57], [8.67, 6.14, 5.61], [9.31, 2.26, 3.97], [5.85, 8.93, 2.94], [2.29, 8.0, 6.69], [7.59, 3.2, 2.18], [7.36, 9.43, 5.3], [7.1, 9.94, 0.44], [8.89, 4.96, 1.01], [9.04, 0.9, 6.64], [4.15, 10.45, 0.53], [8.11, 3.63, 5.99], [10.11, 4.75, 3.13], [6.11, 1.08, 5.83], [8.06, 7.6, 2.8], [2.28, 8.61, 3.93], [5.23, 4.64, 10.15], [4.87, 3.58, 6.36], [10.74, 7.49, 3.97], [0.18, 9.94, 6.15], [9.54, 10.07, 3.81], [6.04, 7.02, 5.13], [8.88, 8.63, 7.74], [3.01, 1.38, 6.62], [3.69, 2.63, 8.88], [1.71, 10.11, 1.64], [10.27, 8.57, 1.55], [3.0, 4.75, 0.66], [0.68, 9.38, 9.82], [6.21, 8.64, 8.22], [1.18, 0.27, 4.07], [6.3, 3.01, 8.26], [3.85, 0.08, 3.62], [0.23, 3.76, 0.55], [3.41, 2.98, 2.67], [3.53, 6.06, 5.7], [1.92, 5.06, 3.91], [8.71, 2.81, 10.5], [8.56, 0.55, 9.03], [5.87, 0.42, 8.78], [8.13, 5.0, 9.27], [6.93, 0.51, 3.23], [6.14, 2.26, 0.3], [10.56, 3.66, 8.36], [0.5, 2.47, 5.97], [2.33, 1.57, 0.55], [1.17, 0.94, 8.83], [3.47, 9.84, 8.89], [0.81, 6.3, 1.58], [0.6, 5.99, 6.24], [6.19, 5.61, 1.42]], "Y": [[4.06, 2.82, 0.26], [8.48, 2.74, 8.05], [4.7, 7.66, 6.88], [2.47, 10.16, 5.78], [10.17, 4.38, 5.26], [9.19, 8.26, 5.51], [10.34, 10.31, 8.23], [7.3, 10.32, 7.3], [3.7, 9.01, 2.17], [7.16, 2.51, 4.19], [7.64, 7.22, 9.17], [3.9, 4.24, 4.54]], "Zr": [[6.13, 6.8, 3.12], [1.61, 2.56, 7.72], [7.94, 9.84, 2.34], [4.34, 6.31, 0.35], [0.74, 7.69, 0.05], [7.09, 4.14, 0.31], [2.25, 10.63, 10.29], [5.21, 9.58, 9.85], [2.32, 1.22, 2.58], [1.55, 4.36, 2.02], [9.57, 2.92, 1.88]]}}, "density": {"method": "The volume that VASP's r²SCAN+rVV10 gave after the learned potential's quench.", "known_error": "It was 4% from the measured density (root mean square) in 45 oxide glasses and dense films.", "g_per_cm3": 6.59}, "thermal_conductivity": {"method": "Calculated by the harmonic theory of Allen and Feldman, in r²SCAN+rVV10 without spin, by our plane-wave PAW DFT code. That relaxed the cell's atoms again at its volume, to 0.003 eV/Å, and found its force constants by perturbation theory, at 500 eV and Γ. They were interpolated to 4×4×4 wavevectors, with the long-ranged forces of the Born charges. A mode's diffusivity sums its couplings to the others by the heat flux, and we gave that sum's delta function a Gaussian's standard deviation of 1.1 meV, which is four spacings of the lower half of the modes. The modes have Bose–Einstein statistics, and the structure is frozen at every temperature. Anharmonicity, the long free paths of sound waves, any electrons' heat and a film's interfaces are left out.", "known_error": "It usually reads low, and it failed its check on films. For about 55 bulk oxide glasses at room temperature, it gave a median 0.8 of the measured value, and 0.65 to 1.1 for eight in ten. About a quarter of those were measured as diffusivities, which we multiplied by our own heat capacities. For 19 oxide and nitride films the median was 0.8 too, but that range was 0.5 to 1.6, and it predicted the changes between one laboratory's films no better than assuming none. In–Zn and In–Ga–Zn oxides read 0.45 to 0.75, and no oxide of Hf or Zr could be checked. Other temperatures are nearly unchecked, and the cold values can be much lower still, as Si₃N₄'s was at 100 K.", "at_300_k_w_per_m_k": 0.872, "along_x_y_and_z_at_300_k_w_per_m_k": [0.894, 0.905, 0.815], "by_temperature_w_per_m_k": {"100 K": 0.433, "150 K": 0.606, "200 K": 0.728, "250 K": 0.813, "300 K": 0.872, "400 K": 0.943, "500 K": 0.982, "600 K": 1.01}}, "dielectric_response": {"method": "Perturbation theory in r²SCAN+rVV10 by our DFT code, on a shifted 2×2×2 mesh, with the ions' part from the harmonic modes at Γ. One soft mode can dominate that part in a cell.", "known_error": "These weren't themselves checked against measurements. In 356 oxide cells both constants were a median 2% above those of a method in VASP, whose static constant erred by about 25% against measured oxides. That one was 1.6 to 1.8 times too high for five of nine films with much La or Zr, and only 0.4 to 0.6 of the four highest measured constants, those of Nb₂O₅, SrTa₂O₆, LaLuO₃ and a bismuth borate.", "electronic_dielectric_constant": 4.25, "static_dielectric_constant": 21.0, "mean_born_charges_e": {"Hf": 4.77, "O": -2.49, "Y": 3.86, "Zr": 5.05}}, "notes_on_the_results": {"remarks": ["1 of the 6 melts showed Bragg peaks at first, and ended amorphous only when cooled again, faster."]}, "run_times": ["r²SCAN+rVV10 relaxation, perturbation theory with a field and Allen–Feldman sums in our DFT code (96 atoms): 702 s on 16 vCPUs (AMD EPYC)."]}